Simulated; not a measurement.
{"formula": "(NH4)2CuCl4·2H2O", "space_group": "P4_2/mnm", "property": "band gap", "method": {"name": "HSE06, without phonons or spin–orbit coupling", "program": "dft", "known_error": "In our tests on nine magnetic oxides of copper, HSE06's gap was always wider than the measured one, by 1.4 eV on average."}, "notes": ["The least direct gap is taken within one spin.", "Excitations within a partly filled d shell can absorb light far below this gap.", "The remaining notes are on the crystal's structure and ground state.", "r²SCAN binds monovalent Cu in oxides too weakly against divalent Cu and the metal, by about 0.1 eV for each Cu atom in our test against measurement. So it makes Cu₂O unstable against CuO and Cu, though the real one is stable. r²SCAN binds monovalent Cu in halides too weakly against divalent Cu and the metal, by 0.3 to 0.5 eV for each Cu atom in our tests against measurement. So it makes the real CuCl, CuBr and CuI unstable, and halides with less Cu too stable.", "r²SCAN+rVV10 can choose the wrong magnetic order, or give one to a crystal that really has none."], "values": {"band_gap_eV": 3.27, "gap_type": "between opposite spins", "valence_top_at": "Γ", "conduction_bottom_at": "Γ", "least_direct_gap_eV": 3.43, "least_direct_gap_at": "Γ", "sizes_of_the_largest_moments_within_atomic_spheres_μB": {"Cu": 0.75}}, "structure": {"cell": {"a": 7.432, "c": 7.836}, "sites": [["N", "4d", 0, 0.5, 0.25], ["H", "8j", 0.0762, 0.0762, 0.3204], ["H", "16k", 0.075, 0.4154, 0.1746], ["Cu", "2a", 0, 0, 0], ["O", "4e", 0, 0, 0.2469], ["Cl", "4f", 0.218, 0.218, 0], ["Cl", "4g", 0.2775, 0.7225, 0]], "relaxed_in": "r²SCAN+rVV10", "starting_structure": "a calculated one from the Materials Project"}, "ground_state": {"method": "r²SCAN+rVV10", "program": "dft", "energy_above_hull_meV_per_atom": 6, "band_gap_eV": 1.37, "magnetic_order": "ferromagnetic"}, "notes_on_the_results": {"notes": ["The valence top is in the majority spin, and the conduction bottom in the other.", "The remaining notes are on the crystal's structure and ground state.", "The crystal lies 6 meV per atom above another structure of this formula, one from the Materials Project in space group Pm."]}, "run_times": {"this_property": ["HSE06 single point with band energies (42 atoms, 3×3×3 k-mesh, bands at 6 k-points, spin-polarised): 49 s on 16 vCPUs (AMD EPYC)."]}}